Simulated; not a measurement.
{"formula": "ZnGaON", "space_group": "Pca2_1", "property": "band gap under pressure", "method": {"name": "r²SCAN, from cells of slightly less and more volume with the shape and atoms relaxed, at 0 K", "program": "dft", "known_error": "In our tests of r²SCAN on nine mostly stiff crystals without moments, the gap's dE/d ln V was on average 1.0 eV from the measured one and its dE/dP 7 meV per GPa, though a soft crystal's error per GPa can be many times that."}, "notes": ["The remaining notes are on the crystal's structure and ground state.", "The gap of an oxide of Zn, Cd, In or tetravalent Sn in r²SCAN is often half the real one."], "values": {"gap_slope_with_pressure_meV_per_GPa": 24.2, "gap_slope_with_log_volume_eV": -4.12, "least_direct_gap_slope_with_log_volume_eV": -4.12, "hydrostatic_bulk_modulus_GPa": 170}, "structure": {"cell": {"a": 5.561, "b": 6.41, "c": 5.206}, "sites": [["Zn", "4a", 0.0793, 0.1336, 0], ["Ga", "4a", 0.0875, 0.6168, 0.0008], ["O", "4a", 0.0736, 0.1325, 0.3904], ["N", "4a", 0.0905, 0.6184, 0.3695]], "relaxed_in": "r²SCAN", "starting_structure": "a calculated one from the Open Quantum Materials Database"}, "ground_state": {"method": "r²SCAN", "program": "dft", "energy_above_hull_meV_per_atom": 10, "band_gap_eV": 1.72, "magnetic_order": "none"}, "notes_on_the_results": {"notes": ["With 2% less and more volume (steps of 0.02 in ln V), and the shape and atoms relaxed, the pressure changes by +3.55 and −3.25 GPa, which is a bulk modulus of 170 GPa. Each 1% of volume changes a by 0.33%, b by 0.35% and c by 0.32%.", "The r²SCAN gap changes by +82 meV when squeezed and by −83 meV when stretched, so dE/d ln V is −4.12 eV and dE/dP is 24.2 meV per GPa.", "The gap stays direct, so the least direct gap has nearly the same slope.", "The remaining notes are on the crystal's structure and ground state.", "The crystal lies 10 meV per atom above another structure of this formula, one from our own calculations in space group P3m1."]}, "run_times": {"this_property": ["r²SCAN relaxation in a fixed cell, 6 runs (16 atoms, 200 k-points): from 25 s (3 steps) to 50 s (6 steps) on 16 vCPUs, summing to 3.3 min.", "r²SCAN single point with band energies, 3 runs (16 atoms, 48 k-points, bands at 42 k-points): 21 to 23 s each on 4 vCPUs (AMD EPYC), summing to 66 s.", "Together these used 57 vCPU-minutes."]}}